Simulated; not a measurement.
{"formula": "CaGd2O4", "space_group": "Fd-3m", "property": "electric field gradients and quadrupole couplings", "method": {"name": "r²SCAN", "program": "dft", "known_error": "In our tests on 74 crystals, none a known magnet or with a U, 83 quadrupole couplings lay typically 10% from the measured ones, but small ones can be far off, and in four salts with nearly degenerate d orbitals Fe's Mössbauer splittings were mostly 1.6 to 3 times too large."}, "notes": ["The gradients are for atoms at rest. Vzz is the tensor's principal value of largest size. A coupling is the size of eQVzz/h, for the isotope's tabulated quadrupole moment Q (Stone, IAEA, INDC(NDS)-0833, 2021).", "Spin–orbit coupling is left out, which can move the gradients at and beside Gd. In our tests it moved some heavy elements' by next to nothing, and Bi's in Bi₂Se₃ by over half.", "The gradient at Gd is less sure than the known error says: in our tests on three metals, Gd's was 0.4 to 1.6 times the measured one.", "The gradients are those of the magnetic state, whose order, uneven filling of the orbitals or slight distortion can give a site a gradient or an asymmetry that the structure's symmetry forbids. Where it makes a site's atoms differ, the largest is given. An NQR line leaves out the hyperfine field of that order, which would split it.", "The remaining notes are on the crystal's structure and ground state.", "The gap in r²SCAN is typically 20 to 30% too narrow, by our tests.", "r²SCAN can choose the wrong magnetic order, or give one to a crystal that really has none."], "caution": "Some of these results are doubtful; see the notes after them.", "values": {"sites": {"Ca": {"Vzz_1e21_V_per_m2": 0.0}, "Gd": {"Vzz_1e21_V_per_m2": -10.9, "asymmetry": 0.0, "isotope": "155Gd", "quadrupole_coupling_size_MHz": 333, "highest_NQR_line_MHz": 167}, "O": {"Vzz_1e21_V_per_m2": 0.017, "asymmetry": 0.9, "Vzz_axis": "towards a neighbouring Ca", "isotope": "17O", "quadrupole_coupling_size_MHz": 0.011, "highest_NQR_line_MHz": 0.003}}}, "structure": {"origin_choice": 2, "cell": {"a": 9.734}, "sites": [["Ca", "8a", 0.125, 0.125, 0.125], ["Gd", "16d", 0.5, 0.5, 0.5], ["O", "32e", 0.262, 0.262, 0.262]], "relaxed_in": "r²SCAN", "starting_structure": "a calculated one from the Materials Project"}, "ground_state": {"method": "r²SCAN", "program": "dft", "energy_above_hull_meV_per_atom": 78, "magnetic_order": "antiferromagnetic"}, "notes_on_the_results": {"notes": ["By Löwdin's projections, O's p orbital along the axis of Vzz holds 1.67 electrons, and the two across it 1.67 each on average. These counts move charge from anions to cations, so they compare only between sites with like neighbours, and to about 0.03 electron. In our tests an imbalance of under 0.2 electron followed the gradient poorly.", "Where the asymmetry is near 1, Vzz's sign and axis say little."]}, "run_times": {"this_property": ["r²SCAN single point with electric field gradients (14 atoms, 6×6×6 k-mesh, spin-polarised): 29 s on 16 vCPUs (AMD EPYC).", "r²SCAN single point (14 atoms, 6×6×6 k-mesh, spin-polarised): 29 s on 16 vCPUs (AMD EPYC).", "Together these used 15 vCPU-minutes."]}}